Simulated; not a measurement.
{"formula": "FeAlO(PO4)", "space_group": "P2_1/c", "property": "Raman spectrum", "method": {"name": "harmonic modes at Γ, from force constants by displacements in r²SCAN+U", "program": "The DFT code, with our own scripts for the modes and their symmetries", "known_error": "In our tests on 11 magnets with a gap, ten of them with a U, half of 62 measured Raman lines were met within 1.2%, and nine in ten within 3.8%."}, "notes": ["Only a few kinds of bond are examined in naming a mode's motion, so it may also stretch others.", "Scattering by magnons is left out.", "The remaining notes are on the crystal's structure and ground state.", "In our tests on oxides, the gap in r²SCAN with a U missed measured ones by 0.5 eV on average, and was about as often too wide as too narrow.", "r²SCAN+U can choose the wrong magnetic order, or give one to a crystal that really has none."], "caution": "The crystal's structure or ground state is in some doubt; see the notes after the results.", "values": {"lines_allowed_by_symmetry": 48, "strongest_line_cm-1": null, "strongest_line_percent_of_area": null, "strongest_line_efficiency_1e-9_per_cm_per_sr": null, "total_efficiency_1e-9_per_cm_per_sr": null, "lines": [{"frequency_cm-1": 75, "symmetry": "Ag", "kinetic_energy_and_motion": "O 41%, Fe 34%"}, {"frequency_cm-1": 108, "symmetry": "Ag", "kinetic_energy_and_motion": "O 43%, Fe 39%, Al 15%"}, {"frequency_cm-1": 117, "symmetry": "Ag", "kinetic_energy_and_motion": "O 79%; turns PO₄ groups"}, {"frequency_cm-1": 121, "symmetry": "Bg", "kinetic_energy_and_motion": "O 75%"}, {"frequency_cm-1": 129, "symmetry": "Bg", "kinetic_energy_and_motion": "O 63%, Fe 19%"}, {"frequency_cm-1": 131, "symmetry": "Ag", "kinetic_energy_and_motion": "O 46%, Fe 34%"}, {"frequency_cm-1": 136, "symmetry": "Bg", "kinetic_energy_and_motion": "Fe 59%, O 33%"}, {"frequency_cm-1": 155, "symmetry": "Bg", "kinetic_energy_and_motion": "O 45%, Fe 37%, P 16%"}, {"frequency_cm-1": 161, "symmetry": "Ag", "kinetic_energy_and_motion": "O 75%, Fe 17%; turns PO₄ groups"}, {"frequency_cm-1": 182, "symmetry": "Ag", "kinetic_energy_and_motion": "Fe 46%, O 37%, P 16%"}, {"frequency_cm-1": 183, "symmetry": "Bg", "kinetic_energy_and_motion": "O 53%, Fe 21%, Al 15%"}, {"frequency_cm-1": 207, "symmetry": "Bg", "kinetic_energy_and_motion": "Fe 67%, O 25%"}, {"frequency_cm-1": 214, "symmetry": "Ag", "kinetic_energy_and_motion": "O 51%, Fe 21%, Al 17%"}, {"frequency_cm-1": 229, "symmetry": "Bg", "kinetic_energy_and_motion": "O 68%"}, {"frequency_cm-1": 231, "symmetry": "Ag", "kinetic_energy_and_motion": "O 66%, Fe 27%"}, {"frequency_cm-1": 240, "symmetry": "Bg", "kinetic_energy_and_motion": "O 61%, P 16%"}, {"frequency_cm-1": 272, "symmetry": "Ag", "kinetic_energy_and_motion": "O 52%, Fe 26%"}, {"frequency_cm-1": 287, "symmetry": "Bg", "kinetic_energy_and_motion": "O 44%, Fe 42%"}, {"frequency_cm-1": 305, "symmetry": "Ag", "kinetic_energy_and_motion": "O 42%, Fe 34%, P 21%; shifts PO₄ groups"}, {"frequency_cm-1": 312, "symmetry": "Ag", "kinetic_energy_and_motion": "O 69%, Al 28%"}, {"frequency_cm-1": 340, "symmetry": "Bg", "kinetic_energy_and_motion": "O 81%"}, {"frequency_cm-1": 380, "symmetry": "Bg", "kinetic_energy_and_motion": "O 71%, Al 27%"}, {"frequency_cm-1": 382, "symmetry": "Ag", "kinetic_energy_and_motion": "O 75%, Al 21%; bends PO₄ groups"}, {"frequency_cm-1": 422, "symmetry": "Ag", "kinetic_energy_and_motion": "O 85%; bends PO₄ groups"}, {"frequency_cm-1": 427, "symmetry": "Bg", "kinetic_energy_and_motion": "O 66%, Al 23%"}, {"frequency_cm-1": 448, "symmetry": "Bg", "kinetic_energy_and_motion": "O 88%"}, {"frequency_cm-1": 491, "symmetry": "Ag", "kinetic_energy_and_motion": "O 62%, Al 26%"}, {"frequency_cm-1": 492, "symmetry": "Bg", "kinetic_energy_and_motion": "O 75%, Al 19%; bends PO₄ groups"}, {"frequency_cm-1": 503, "symmetry": "Ag", "kinetic_energy_and_motion": "O 84%; bends PO₄ groups"}, {"frequency_cm-1": 521, "symmetry": "Bg", "kinetic_energy_and_motion": "O 73%, Al 21%"}, {"frequency_cm-1": 542, "symmetry": "Ag", "kinetic_energy_and_motion": "O 71%, P 27%"}, {"frequency_cm-1": 560, "symmetry": "Bg", "kinetic_energy_and_motion": "O 65%, P 24%; bends PO₄ groups"}, {"frequency_cm-1": 578, "symmetry": "Ag", "kinetic_energy_and_motion": "O 74%, P 18%; bends PO₄ groups"}, {"frequency_cm-1": 607, "symmetry": "Bg", "kinetic_energy_and_motion": "O 60%, P 27%; bends PO₄ groups"}, {"frequency_cm-1": 651, "symmetry": "Bg", "kinetic_energy_and_motion": "Al 55%, O 42%; stretches Al–O"}, {"frequency_cm-1": 671, "symmetry": "Ag", "kinetic_energy_and_motion": "O 48%, Al 42%; stretches Al–O"}, {"frequency_cm-1": 745, "symmetry": "Ag", "kinetic_energy_and_motion": "O 45%, Al 31%, P 24%; bends PO₄ groups"}, {"frequency_cm-1": 746, "symmetry": "Bg", "kinetic_energy_and_motion": "O 47%, Al 29%, P 24%; bends PO₄ groups"}, {"frequency_cm-1": 849, "symmetry": "Ag", "kinetic_energy_and_motion": "O 72%, Al 28%; stretches Al–O"}, {"frequency_cm-1": 889, "symmetry": "Bg", "kinetic_energy_and_motion": "O 82%, Al 18%; stretches Al–O"}, {"frequency_cm-1": 1018, "symmetry": "Bg", "kinetic_energy_and_motion": "O 86%; stretches P–O"}, {"frequency_cm-1": 1027, "symmetry": "Ag", "kinetic_energy_and_motion": "O 85%; stretches P–O"}, {"frequency_cm-1": 1033, "symmetry": "Ag", "kinetic_energy_and_motion": "O 64%, P 36%; stretches P–O antisymmetrically"}, {"frequency_cm-1": 1056, "symmetry": "Bg", "kinetic_energy_and_motion": "O 60%, P 40%; stretches P–O antisymmetrically"}, {"frequency_cm-1": 1076, "symmetry": "Bg", "kinetic_energy_and_motion": "O 65%, P 34%; stretches P–O antisymmetrically"}, {"frequency_cm-1": 1079, "symmetry": "Ag", "kinetic_energy_and_motion": "O 65%, P 35%; stretches P–O antisymmetrically"}, {"frequency_cm-1": 1106, "symmetry": "Bg", "kinetic_energy_and_motion": "O 73%, P 26%; stretches P–O antisymmetrically"}, {"frequency_cm-1": 1137, "symmetry": "Ag", "kinetic_energy_and_motion": "O 69%, P 31%; stretches P–O antisymmetrically"}], "optical_modes_by_where_symmetry_allows_them": {"Raman": "24Ag + 24Bg", "infrared": "23Au + 22Bu"}}, "structure": {"cell": {"a": 7.137, "b": 10.545, "c": 5.499, "beta": 98.01}, "sites": [["Fe", "4e", 0.0179, 0.1445, 0.1064], ["Al", "4e", 0.3578, 0.174, 0.5533], ["P", "4e", 0.2218, 0.5975, 0.9317], ["O", "4e", 0.0878, 0.6801, 0.0596], ["O", "4e", 0.1205, 0.5492, 0.683], ["O", "4e", 0.2689, 0.2221, 0.2554], ["O", "4e", 0.2837, 0.0173, 0.5961], ["O", "4e", 0.3954, 0.6757, 0.8899]], "relaxed_in": "r²SCAN+U (U = 2.5 eV on Fe)", "starting_structure": "a calculated one from the Materials Project"}, "ground_state": {"method": "r²SCAN+U", "program": "dft", "energy_above_hull_meV_per_atom": 0, "magnetic_order": "antiferromagnetic", "kind_of_order_is_decided_in_this_method": false}, "notes_on_the_results": {"notes": ["The lines' areas aren't calculated. The DFT code gives a magnet's only in a GGA, and in PBEsol without a U this one has no gap, or almost none.", "A separate calculation of its harmonic spectrum, by frozen waves, found no imaginary mode at its own wavevectors.", "The remaining notes are on the crystal's structure and ground state.", "The magnetic order is undecided, since the lowest states are too close to rank with confidence.", "The gap depends on the order: in r²SCAN+U and on the same k-points, another state, with a net moment of 4.0 μB per formula unit, has a gap that is 0.15 eV narrower."]}, "run_times": {"this_property": ["r²SCAN+U finite-difference Γ-point phonons with their ground state (32 atoms, 36 k-points, spin-polarised): 1.8 h on 16 vCPUs (AMD EPYC).", "PBEsol single point (32 atoms, 36 k-points, spin-polarised): 15 s on 16 vCPUs (AMD EPYC).", "Together these used 28 vCPU-hours."]}}